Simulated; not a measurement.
{"formula": "NaMnP", "space_group": "P4/nmm", "property": "effective masses", "method": {"name": "r²SCAN without spin–orbit coupling or phonons, as the bare bands' conductivity masses, averaged over each edge's carriers at 300 K", "program": "The DFT code and BoltzTraP2 26.3.1", "known_error": "We have no test on magnets, whose masses depend strongly on the functional."}, "notes": ["A carrier's mass is the harmonic mean over directions.", "The distance to the next band is the least at one k-point, among the states within 0.1 eV of the edge.", "The moments are held in their order, which a real crystal may have lost at 300 K. Another order, even of nearly the same energy, can halve or double a heavy mass.", "The remaining notes are on the crystal's structure and ground state.", "r²SCAN can choose the wrong magnetic order, or give one to a crystal that really has none."], "caution": "Some of these results are doubtful; see the notes after them.", "values": {"electron_mass_mₑ": 1.5, "electron_masses_by_direction_mₑ": {"in the ab plane": 1.3, "along c": 1.9}, "electron_density_of_states_mass_mₑ": 3.0, "effective_density_of_conduction_states_at_300_K_per_cm3": 1.3e+20, "conduction_bottom_at": "M", "distance_to_the_next_conduction_band_of_its_spin_eV": 0.0, "hole_mass_mₑ": 0.82, "hole_masses_by_direction_mₑ": {"in the ab plane": 0.55, "along c": 19}, "hole_density_of_states_mass_mₑ": 2.9, "effective_density_of_valence_states_at_300_K_per_cm3": 1.2e+20, "valence_top_at": "Γ", "distance_to_the_next_valence_band_of_its_spin_eV": 0.0}, "structure": {"origin_choice": 2, "cell": {"a": 4.056, "c": 6.827}, "sites": [["Na", "2c", 0.25, 0.25, 0.3593], ["Mn", "2a", 0.75, 0.25, 0], ["P", "2c", 0.25, 0.25, 0.7962]], "relaxed_in": "r²SCAN", "starting_structure": "a calculated one from the Materials Project"}, "ground_state": {"method": "r²SCAN", "program": "dft", "energy_above_hull_meV_per_atom": 0, "magnetic_order": "antiferromagnetic"}, "notes_on_the_results": {"notes": ["Two bands of one spin meet at the conduction bottom.", "Two bands of one spin meet at the valence top.", "The gap of these bands, 0.87 eV, is well under HSE06's, 1.68, but HSE06 can overstate the gaps of such compounds, so either may be the nearer.", "The remaining notes are on the crystal's structure and ground state.", "Without a U, the gap in r²SCAN of a compound with moments on an open d shell can be several times too narrow."]}, "run_times": {"this_property": ["r²SCAN single point with band energies, 2 runs (6 atoms, 392 k-points, spin-polarised): 16 s (bands at 1 k-point) and 22 s (bands at 56 k-points) on 4 vCPUs (AMD EPYC).", "r²SCAN single point with band energies, 5 runs (6 atoms, 392 k-points, spin-polarised): from 11 s (bands at 225 k-points) to 14 s (bands at 320 k-points) on 16 vCPUs (AMD EPYC), summing to 62 s.", "BoltzTraP2, band interpolation and Boltzmann transport (6 atoms, 10 bands, 735 irreducible k-points): 42 s on 4 vCPUs (AMD EPYC).", "Together these used 22 vCPU-minutes."]}}